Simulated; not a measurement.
{"formula": "ScNi3C", "space_group": "Pm-3m", "property": "plasma frequency and Fermi velocity", "method": {"name": "r²SCAN", "program": "The DFT code and BoltzTraP2 26.3.1", "known_error": "In our tests on 28 metals, its plasma frequencies missed the measured ones by 13% in the median and were mostly too high, most of all in the magnets Fe and FeSn, at 1.7 and 2.6 times the measured."}, "notes": ["BoltzTraP2 interpolated the bands from 140 irreducible k-points. The sums over the Fermi surface are at 300 K, without spin–orbit coupling. The plasma frequency is Drude's, unscreened. All electrons are taken to have one mean free path λ, which isn't calculated. Correlations that make electrons heavier are left out."], "values": {"plasma_frequency_eV": 3.55, "rms_fermi_velocity_1e5_m_per_s": 2.92, "resistivity_times_mean_free_path_1e-16_ohm_m2": 12.2}, "structure": {"cell": {"a": 3.841}, "sites": [["Sc", "1a", 0, 0, 0], ["Ni", "3c", 0, 0.5, 0.5], ["C", "1b", 0.5, 0.5, 0.5]], "relaxed_in": "r²SCAN", "starting_structure": "a calculated one from the Alexandria database"}, "ground_state": {"method": "r²SCAN", "program": "dft", "energy_above_hull_meV_per_atom": 89, "magnetic_order": "none"}, "notes_on_the_results": {"notes": ["On their own k-mesh, these sums have 0.64 states per eV and atom at the Fermi level."]}, "run_times": {"this_property": ["r²SCAN single point with band energies, 3 runs (5 atoms, 686 k-points): from 6 s (bands at 60 k-points) to 8 s (bands at 320 k-points) on 4 vCPUs (AMD EPYC), summing to 20 s.", "BoltzTraP2, band interpolation and Boltzmann transport, 2 runs (5 atoms): 3 s (5 bands, 60 irreducible k-points) and 4 s (6 bands, 140 irreducible k-points) on 4 vCPUs (AMD EPYC).", "Together these used 1.8 vCPU-minutes."]}}